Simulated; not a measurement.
{"series": "Be in the voids of amorphous conductors", "what_changes": "the host", "about": "These values are gathered from the members' own records, and the series may have further members that aren't given here. A pair of members is compared in the methods that have both. The methods disagree on it if two put it in opposite orders, each by more than any stated margin, and it's otherwise too close to tell if one is within that margin. Signs are counted likewise. A percentage is null where the mean size is within the margin. Agreement between methods doesn't show that they're right.", "quantities": [{"quantity": "the mean solution energy of an extra atom that was put into a void, against its element, in eV", "methods_and_checks": [{"for": ["amorphous Al₆₀Ti₄₀", "amorphous Co₅₀Ta₅₀", "amorphous Co₅₀Ti₅₀", "amorphous Co₅₀Zr₅₀", "amorphous Co₅₅W₄₅", "amorphous Cu₅₀Ta₅₀", "amorphous Ir₄₅Ta₅₅", "amorphous Ni₅₀Ta₅₀", "amorphous Ni₅₀Zr₅₀", "amorphous Ni₅₅W₄₅", "amorphous Ni₆₀Nb₄₀", "amorphous Ru₅₀Ta₅₀", "amorphous Ru₅₀Ti₅₀", "amorphous Ru₅₀Zr₅₀", "amorphous Ru₇₀Ta₃₀", "amorphous Ti₆₀Ni₄₀"], "about": "Plane-wave PAW DFT, on paths that a learned potential proposed, in cells of 100 to 120 atoms that learned potentials quenched. The other methods are single points on them, and PBEsol's and RPBE's are scaled to their own volumes. This missed its check. In 16 scored cases in glasses of metals alone, the main method's mean barrier was on average 48% from the measured activation energy of diffusion (Hahn et al., 1987; Dörner and Mehrer, 1991; Sharma et al., 1994; Faupel et al., 2003; Rigoni et al., 2024), and too low in all, where our mark was 20%. So these single hops' barriers and rates shouldn't be taken for those of long-range diffusion. Changes between guests in one glass were off by a mean of 0.18 eV, or 65% of their measured size, and 8 of the 8 over 0.3 eV had the right sign. Ag's mean barrier in CuZr was 32% over a doubtful measurement that we had set aside beforehand. No solution energy was checked. Sites differ, so in nitrides and carbides a case's mean solution energy has a standard error of about 0.24 eV (34% of its typical size), and its mean barrier one of 0.23 eV (18%). In other hosts those are 0.16 eV (26%) and 0.18 eV (16%)."}, {"for": ["amorphous Co₂₀Fe₆₀B₂₀", "amorphous Co₆₉W₁₄P₁₇", "amorphous Fe₄₀Ni₄₀B₂₀", "amorphous Ni₈₀P₂₀", "amorphous Pd₈₀Si₂₀", "amorphous Ru₇₂B₂₈", "amorphous Ru₈₀P₂₀"], "about": "Plane-wave PAW DFT, on paths that a learned potential proposed, in cells of 100 to 120 atoms that learned potentials quenched. The other methods are single points on them, and PBEsol's and RPBE's are scaled to their own volumes. This missed its check. In 16 scored cases in Pd–Cu–Si and Fe–Ni–B glasses, the main method's mean barrier was on average 58% from the measured activation energy of diffusion (as tabulated by Faupel et al., Rev. Mod. Phys., 2003), and too low in all, where our mark was 25%. So these single hops' barriers and rates shouldn't be taken for those of long-range diffusion. Changes between guests in one glass were off by a mean of 0.84 eV, or 95% of their measured size, and 29 of the 45 over 0.3 eV had the right sign. No solution energy was checked. Sites differ, so in nitrides and carbides a case's mean solution energy has a standard error of about 0.24 eV (34% of its typical size), and its mean barrier one of 0.23 eV (18%). In other hosts those are 0.16 eV (26%) and 0.18 eV (16%)."}, {"for": ["amorphous Hf₄₁Si₁₁N₄₈", "amorphous MoN", "amorphous Mo₂C", "amorphous Mo₃₆Si₁₈N₄₆", "amorphous NbN", "amorphous Ru₃₇Ta₃₇N₂₆", "amorphous Ru₄₆W₂₈N₂₆", "amorphous TaB₂", "amorphous TaC", "amorphous TaN", "amorphous Ta₂N", "amorphous Ta₃₆Si₁₄N₅₀", "amorphous Ta₃₉Al₁₄N₄₇", "amorphous Ta₄N", "amorphous Ta₄N₅", "amorphous Ta₄₀W₃₅Si₂₅", "amorphous Ta₅₀C₂₅N₂₅", "amorphous Ta₅₀N₃₂O₁₈", "amorphous Ta₅₀Si₂₀N₃₀", "amorphous Ta₇₅Si₂₅", "amorphous TiB₂", "amorphous TiN", "amorphous TiSi", "amorphous Ti₃₅Al₁₅N₅₀", "amorphous Ti₃₅Si₂₂N₄₃", "amorphous Ti₃₇Al₂₇C₃₆", "amorphous Ti₃₈B₂₅N₃₇", "amorphous Ti₄₂C₁₇N₄₁", "amorphous Ti₄₂Si₈N₅₀", "amorphous Ti₄₇N₃₃O₂₀", "amorphous VN", "amorphous WN", "amorphous WSi₂", "amorphous W₂C", "amorphous W₂N", "amorphous W₃₆Si₁₄N₅₀", "amorphous W₃₉Si₂₃N₃₈", "amorphous W₄N", "amorphous W₅₀Si₂₀N₃₀", "amorphous W₆₄B₂₀N₁₆", "amorphous ZrB₂", "amorphous Zr₄₁Si₁₁N₄₈"], "about": "Plane-wave PAW DFT, on paths that a learned potential proposed, in cells of 100 to 120 atoms that learned potentials quenched. The other methods are single points on them, and PBEsol's and RPBE's are scaled to their own volumes. This missed its check. It rests on three loose measurements of Cu's activation energy, with a mark of 25% on average. The last probably includes the energy of solution, and our mean top over the element is 58% under it. We found no value that we could use for amorphous Ta–N, Ta–Si–N, Ti–Si–N, W–N or a carbide. In 32 scored cases in metallic glasses the same barrier was on average 53% off, and too low in all. So these single hops' barriers and rates shouldn't be taken for those of long-range diffusion. No solution energy was checked. Sites differ, so in nitrides and carbides a case's mean solution energy has a standard error of about 0.24 eV (34% of its typical size), and its mean barrier one of 0.23 eV (18%). In other hosts those are 0.16 eV (26%) and 0.18 eV (16%)."}], "members": [{"member": "amorphous Al₆₀Ti₄₀"}, {"member": "amorphous Co₂₀Fe₆₀B₂₀"}, {"member": "amorphous Co₅₀Ta₅₀"}, {"member": "amorphous Co₅₀Ti₅₀"}, {"member": "amorphous Co₅₀Zr₅₀"}, {"member": "amorphous Co₅₅W₄₅"}, {"member": "amorphous Co₆₉W₁₄P₁₇"}, {"member": "amorphous Cu₅₀Ta₅₀", "r²SCAN": -0.15, "PBEsol": -0.14, "RPBE": -0.11}, {"member": "amorphous Fe₄₀Ni₄₀B₂₀"}, {"member": "amorphous Hf₄₁Si₁₁N₄₈", "r²SCAN": 0.32, "PBEsol": 0.21, "RPBE": 0.35}, {"member": "amorphous Ir₄₅Ta₅₅", "r²SCAN": -0.77, "PBEsol": -0.82, "RPBE": -0.74}, {"member": "amorphous MoN", "note": "Its record has doubts on 1 of 6 places.", "r²SCAN": -0.66, "PBEsol": -0.73}, {"member": "amorphous Mo₂C", "PBEsol": -0.29, "RPBE": -0.18}, {"member": "amorphous Mo₃₆Si₁₈N₄₆"}, {"member": "amorphous NbN", "note": "Its record has doubts on 2 of 6 places.", "r²SCAN": -0.46, "PBEsol": -0.52, "RPBE": -0.33}, {"member": "amorphous Ni₅₀Ta₅₀", "note": "In 1 of 6 places it took a host atom's site.", "r²SCAN": -0.13, "PBEsol": -0.11, "RPBE": -0.12}, {"member": "amorphous Ni₅₀Zr₅₀", "note": "Its record has doubts on 1 of 6 places.", "r²SCAN": -0.11, "PBEsol": -0.09, "RPBE": -0.11}, {"member": "amorphous Ni₅₅W₄₅", "note": "In 1 of 6 places it took a host atom's site.", "r²SCAN": -0.5, "PBEsol": -0.49}, {"member": "amorphous Ni₆₀Nb₄₀", "note": "In 1 of 6 places it took a host atom's site. Its record has doubts on 1 of 6 places.", "r²SCAN": -0.37, "PBEsol": -0.33, "RPBE": -0.34}, {"member": "amorphous Ni₈₀P₂₀"}, {"member": "amorphous Pd₈₀Si₂₀", "r²SCAN": -0.68, "PBEsol": -0.82, "RPBE": -0.71}, {"member": "amorphous Ru₃₇Ta₃₇N₂₆", "r²SCAN": -0.27, "PBEsol": -0.37, "RPBE": -0.25}, {"member": "amorphous Ru₄₆W₂₈N₂₆", "note": "Its record has doubts on 2 of 6 places.", "r²SCAN": -0.69, "PBEsol": -0.79, "RPBE": -0.52}, {"member": "amorphous Ru₅₀Ta₅₀", "r²SCAN": -0.54, "PBEsol": -0.55, "RPBE": -0.53}, {"member": "amorphous Ru₅₀Ti₅₀", "note": "5 of 6 places gave a value. In 1 of 6 places it took a host atom's site. Its record has doubts on 1 of 6 places.", "r²SCAN": -0.08, "PBEsol": -0.1, "RPBE": -0.08}, {"member": "amorphous Ru₅₀Zr₅₀", "note": "In 1 of 6 places it took a host atom's site. Its record has doubts on 1 of 6 places.", "r²SCAN": -0.58, "PBEsol": -0.62, "RPBE": -0.58}, {"member": "amorphous Ru₇₀Ta₃₀", "note": "Its record has doubts on 1 of 6 places.", "r²SCAN": -0.54, "PBEsol": -0.52, "RPBE": -0.52}, {"member": "amorphous Ru₇₂B₂₈", "r²SCAN": -0.62, "PBEsol": -0.65, "RPBE": -0.59}, {"member": "amorphous Ru₈₀P₂₀", "r²SCAN": -0.63, "PBEsol": -0.77, "RPBE": -0.65}, {"member": "amorphous TaB₂", "note": "In 1 of 6 places it took a host atom's site. Its record has doubts on 1 of 6 places.", "r²SCAN": -0.23, "PBEsol": -0.5, "RPBE": -0.29}, {"member": "amorphous TaC", "note": "Its record has doubts on 2 of 6 places.", "r²SCAN": -0.48, "PBEsol": -0.79, "RPBE": -0.49}, {"member": "amorphous TaN", "r²SCAN": -0.37, "PBEsol": -0.63, "RPBE": -0.26}, {"member": "amorphous Ta₂N", "note": "Its record has doubts on 1 of 6 places.", "r²SCAN": -0.22, "PBEsol": -0.32, "RPBE": -0.18}, {"member": "amorphous Ta₃₆Si₁₄N₅₀", "note": "Its record has doubts on 3 of 6 places.", "r²SCAN": -0.55, "PBEsol": -0.66, "RPBE": -0.37}, {"member": "amorphous Ta₃₉Al₁₄N₄₇", "RPBE": 0.33}, {"member": "amorphous Ta₄N", "PBEsol": -0.77, "RPBE": -0.69}, {"member": "amorphous Ta₄N₅", "note": "Its record has doubts on 2 of 6 places.", "r²SCAN": -0.32, "PBEsol": -0.6, "RPBE": -0.24}, {"member": "amorphous Ta₄₀W₃₅Si₂₅", "note": "Its record has doubts on 2 of 6 places.", "r²SCAN": -0.14, "PBEsol": -0.14, "RPBE": -0.1}, {"member": "amorphous Ta₅₀C₂₅N₂₅", "note": "Its record has doubts on 2 of 6 places.", "r²SCAN": -0.21, "PBEsol": -0.43, "RPBE": -0.16}, {"member": "amorphous Ta₅₀N₃₂O₁₈", "r²SCAN": -0.86, "PBEsol": -0.88, "RPBE": -0.56}, {"member": "amorphous Ta₅₀Si₂₀N₃₀", "PBEsol": 0.02, "RPBE": 0.21}, {"member": "amorphous Ta₇₅Si₂₅", "r²SCAN": 0.13, "PBEsol": 0.12, "RPBE": 0.12}, {"member": "amorphous TiB₂", "note": "In 1 of 6 places it took a host atom's site. Its record has doubts on 3 of 6 places.", "r²SCAN": -0.01, "PBEsol": -0.2, "RPBE": -0.06}, {"member": "amorphous TiN", "r²SCAN": -0.22, "PBEsol": -0.48}, {"member": "amorphous TiSi", "note": "Its record has doubts on 1 of 6 places.", "r²SCAN": -0.02, "PBEsol": 0.02, "RPBE": 0.0}, {"member": "amorphous Ti₃₅Al₁₅N₅₀", "note": "Its record has doubts on 2 of 6 places.", "r²SCAN": 0.02, "PBEsol": -0.24, "RPBE": 0.08}, {"member": "amorphous Ti₃₅Si₂₂N₄₃"}, {"member": "amorphous Ti₃₇Al₂₇C₃₆", "note": "Its record has doubts on 3 of 6 places.", "r²SCAN": 0.08, "PBEsol": -0.02, "RPBE": 0.06}, {"member": "amorphous Ti₃₈B₂₅N₃₇", "note": "Its record has doubts on 1 of 6 places.", "r²SCAN": -0.26, "PBEsol": -0.49, "RPBE": -0.16}, {"member": "amorphous Ti₄₂C₁₇N₄₁", "note": "Its record has doubts on 3 of 6 places.", "r²SCAN": -0.56, "PBEsol": -0.77, "RPBE": -0.41}, {"member": "amorphous Ti₄₂Si₈N₅₀", "r²SCAN": -0.54, "PBEsol": -0.72, "RPBE": -0.44}, {"member": "amorphous Ti₄₇N₃₃O₂₀", "note": "Its record has doubts on 1 of 6 places.", "r²SCAN": -0.19, "PBEsol": -0.36, "RPBE": 0.0}, {"member": "amorphous Ti₆₀Ni₄₀"}, {"member": "amorphous VN"}, {"member": "amorphous WN", "note": "Its record has doubts on 1 of 6 places.", "r²SCAN": -0.79, "PBEsol": -0.92, "RPBE": -0.57}, {"member": "amorphous WSi₂", "note": "In 2 of 6 places it took a host atom's site. Its record has doubts on 1 of 6 places.", "r²SCAN": 0.0, "PBEsol": -0.11, "RPBE": -0.04}, {"member": "amorphous W₂C", "note": "Its record has doubts on 2 of 6 places.", "r²SCAN": -0.29, "PBEsol": -0.46, "RPBE": -0.31}, {"member": "amorphous W₂N", "note": "Its record has doubts on 2 of 6 places.", "r²SCAN": -0.42, "PBEsol": -0.57, "RPBE": -0.3}, {"member": "amorphous W₃₆Si₁₄N₅₀", "r²SCAN": -0.89, "PBEsol": -0.85, "RPBE": -0.67}, {"member": "amorphous W₃₉Si₂₃N₃₈", "note": "Its record has doubts on 1 of 6 places.", "r²SCAN": -0.81, "PBEsol": -0.94, "RPBE": -0.64}, {"member": "amorphous W₄N", "note": "Its record has doubts on 1 of 6 places.", "PBEsol": -0.53, "RPBE": -0.38}, {"member": "amorphous W₅₀Si₂₀N₃₀", "r²SCAN": -0.37, "PBEsol": -0.48, "RPBE": -0.31}, {"member": "amorphous W₆₄B₂₀N₁₆", "note": "Its record has doubts on 1 of 6 places.", "PBEsol": -0.5, "RPBE": -0.42}, {"member": "amorphous ZrB₂", "r²SCAN": -0.27, "PBEsol": -0.47, "RPBE": -0.32}, {"member": "amorphous Zr₄₁Si₁₁N₄₈", "note": "Its record has doubts on 1 of 6 places.", "r²SCAN": -0.21, "PBEsol": -0.48, "RPBE": -0.15}]}, {"quantity": "the mean barrier of the lowest single hop that was found from where it came to rest, in eV", "methods_and_checks": [{"for": ["amorphous Al₆₀Ti₄₀", "amorphous Co₅₀Ta₅₀", "amorphous Co₅₀Ti₅₀", "amorphous Co₅₀Zr₅₀", "amorphous Co₅₅W₄₅", "amorphous Cu₅₀Ta₅₀", "amorphous Ir₄₅Ta₅₅", "amorphous Ni₅₀Ta₅₀", "amorphous Ni₅₀Zr₅₀", "amorphous Ni₅₅W₄₅", "amorphous Ni₆₀Nb₄₀", "amorphous Ru₅₀Ta₅₀", "amorphous Ru₅₀Ti₅₀", "amorphous Ru₅₀Zr₅₀", "amorphous Ru₇₀Ta₃₀", "amorphous Ti₆₀Ni₄₀"], "about": "Plane-wave PAW DFT, on paths that a learned potential proposed, in cells of 100 to 120 atoms that learned potentials quenched. The other methods are single points on them, and PBEsol's and RPBE's are scaled to their own volumes. This missed its check. In 16 scored cases in glasses of metals alone, the main method's mean barrier was on average 48% from the measured activation energy of diffusion (Hahn et al., 1987; Dörner and Mehrer, 1991; Sharma et al., 1994; Faupel et al., 2003; Rigoni et al., 2024), and too low in all, where our mark was 20%. So these single hops' barriers and rates shouldn't be taken for those of long-range diffusion. Changes between guests in one glass were off by a mean of 0.18 eV, or 65% of their measured size, and 8 of the 8 over 0.3 eV had the right sign. Ag's mean barrier in CuZr was 32% over a doubtful measurement that we had set aside beforehand. No solution energy was checked. Sites differ, so in nitrides and carbides a case's mean solution energy has a standard error of about 0.24 eV (34% of its typical size), and its mean barrier one of 0.23 eV (18%). In other hosts those are 0.16 eV (26%) and 0.18 eV (16%)."}, {"for": ["amorphous Co₂₀Fe₆₀B₂₀", "amorphous Co₆₉W₁₄P₁₇", "amorphous Fe₄₀Ni₄₀B₂₀", "amorphous Ni₈₀P₂₀", "amorphous Pd₈₀Si₂₀", "amorphous Ru₇₂B₂₈", "amorphous Ru₈₀P₂₀"], "about": "Plane-wave PAW DFT, on paths that a learned potential proposed, in cells of 100 to 120 atoms that learned potentials quenched. The other methods are single points on them, and PBEsol's and RPBE's are scaled to their own volumes. This missed its check. In 16 scored cases in Pd–Cu–Si and Fe–Ni–B glasses, the main method's mean barrier was on average 58% from the measured activation energy of diffusion (as tabulated by Faupel et al., Rev. Mod. Phys., 2003), and too low in all, where our mark was 25%. So these single hops' barriers and rates shouldn't be taken for those of long-range diffusion. Changes between guests in one glass were off by a mean of 0.84 eV, or 95% of their measured size, and 29 of the 45 over 0.3 eV had the right sign. No solution energy was checked. Sites differ, so in nitrides and carbides a case's mean solution energy has a standard error of about 0.24 eV (34% of its typical size), and its mean barrier one of 0.23 eV (18%). In other hosts those are 0.16 eV (26%) and 0.18 eV (16%)."}, {"for": ["amorphous Hf₄₁Si₁₁N₄₈", "amorphous MoN", "amorphous Mo₂C", "amorphous Mo₃₆Si₁₈N₄₆", "amorphous NbN", "amorphous Ru₃₇Ta₃₇N₂₆", "amorphous Ru₄₆W₂₈N₂₆", "amorphous TaB₂", "amorphous TaC", "amorphous TaN", "amorphous Ta₂N", "amorphous Ta₃₆Si₁₄N₅₀", "amorphous Ta₃₉Al₁₄N₄₇", "amorphous Ta₄N", "amorphous Ta₄N₅", "amorphous Ta₄₀W₃₅Si₂₅", "amorphous Ta₅₀C₂₅N₂₅", "amorphous Ta₅₀N₃₂O₁₈", "amorphous Ta₅₀Si₂₀N₃₀", "amorphous Ta₇₅Si₂₅", "amorphous TiB₂", "amorphous TiN", "amorphous TiSi", "amorphous Ti₃₅Al₁₅N₅₀", "amorphous Ti₃₅Si₂₂N₄₃", "amorphous Ti₃₇Al₂₇C₃₆", "amorphous Ti₃₈B₂₅N₃₇", "amorphous Ti₄₂C₁₇N₄₁", "amorphous Ti₄₂Si₈N₅₀", "amorphous Ti₄₇N₃₃O₂₀", "amorphous VN", "amorphous WN", "amorphous WSi₂", "amorphous W₂C", "amorphous W₂N", "amorphous W₃₆Si₁₄N₅₀", "amorphous W₃₉Si₂₃N₃₈", "amorphous W₄N", "amorphous W₅₀Si₂₀N₃₀", "amorphous W₆₄B₂₀N₁₆", "amorphous ZrB₂", "amorphous Zr₄₁Si₁₁N₄₈"], "about": "Plane-wave PAW DFT, on paths that a learned potential proposed, in cells of 100 to 120 atoms that learned potentials quenched. The other methods are single points on them, and PBEsol's and RPBE's are scaled to their own volumes. This missed its check. It rests on three loose measurements of Cu's activation energy, with a mark of 25% on average. The last probably includes the energy of solution, and our mean top over the element is 58% under it. We found no value that we could use for amorphous Ta–N, Ta–Si–N, Ti–Si–N, W–N or a carbide. In 32 scored cases in metallic glasses the same barrier was on average 53% off, and too low in all. So these single hops' barriers and rates shouldn't be taken for those of long-range diffusion. No solution energy was checked. Sites differ, so in nitrides and carbides a case's mean solution energy has a standard error of about 0.24 eV (34% of its typical size), and its mean barrier one of 0.23 eV (18%). In other hosts those are 0.16 eV (26%) and 0.18 eV (16%)."}], "members": [{"member": "amorphous Al₆₀Ti₄₀"}, {"member": "amorphous Co₂₀Fe₆₀B₂₀"}, {"member": "amorphous Co₅₀Ta₅₀"}, {"member": "amorphous Co₅₀Ti₅₀"}, {"member": "amorphous Co₅₀Zr₅₀"}, {"member": "amorphous Co₅₅W₄₅"}, {"member": "amorphous Co₆₉W₁₄P₁₇"}, {"member": "amorphous Cu₅₀Ta₅₀", "r²SCAN": 0.72, "PBEsol": 0.7, "RPBE": 0.65}, {"member": "amorphous Fe₄₀Ni₄₀B₂₀"}, {"member": "amorphous Hf₄₁Si₁₁N₄₈", "r²SCAN": 0.8, "PBEsol": 0.66}, {"member": "amorphous Ir₄₅Ta₅₅", "r²SCAN": 1.34, "PBEsol": 1.31, "RPBE": 1.22}, {"member": "amorphous MoN", "note": "Its record has doubts on 1 of 6 places.", "r²SCAN": 0.78, "PBEsol": 0.74, "RPBE": 0.74}, {"member": "amorphous Mo₂C", "r²SCAN": 1.39, "PBEsol": 1.47, "RPBE": 1.32}, {"member": "amorphous Mo₃₆Si₁₈N₄₆"}, {"member": "amorphous NbN", "note": "Its record has doubts on 2 of 6 places.", "r²SCAN": 1.46, "PBEsol": 1.41, "RPBE": 1.3}, {"member": "amorphous Ni₅₀Ta₅₀", "note": "In 1 of 6 places it took a host atom's site.", "r²SCAN": 1.27, "PBEsol": 1.24, "RPBE": 1.16}, {"member": "amorphous Ni₅₀Zr₅₀", "note": "Its record has doubts on 1 of 6 places.", "r²SCAN": 0.63, "PBEsol": 0.64, "RPBE": 0.62}, {"member": "amorphous Ni₅₅W₄₅", "note": "In 1 of 6 places it took a host atom's site.", "r²SCAN": 1.29, "PBEsol": 1.27, "RPBE": 1.12}, {"member": "amorphous Ni₆₀Nb₄₀", "note": "In 1 of 6 places it took a host atom's site. Its record has doubts on 1 of 6 places.", "r²SCAN": 1.15, "PBEsol": 1.12, "RPBE": 1.04}, {"member": "amorphous Ni₈₀P₂₀"}, {"member": "amorphous Pd₈₀Si₂₀", "r²SCAN": 0.64, "PBEsol": 0.72, "RPBE": 0.58}, {"member": "amorphous Ru₃₇Ta₃₇N₂₆", "PBEsol": 1.07, "RPBE": 1.09}, {"member": "amorphous Ru₄₆W₂₈N₂₆", "note": "Its record has doubts on 2 of 6 places.", "r²SCAN": 0.97, "PBEsol": 0.97, "RPBE": 0.9}, {"member": "amorphous Ru₅₀Ta₅₀", "r²SCAN": 1.26, "PBEsol": 1.26}, {"member": "amorphous Ru₅₀Ti₅₀", "note": "5 of 6 places gave a value. In 1 of 6 places it took a host atom's site. Its record has doubts on 1 of 6 places.", "r²SCAN": 0.85, "PBEsol": 0.85, "RPBE": 0.77}, {"member": "amorphous Ru₅₀Zr₅₀", "note": "In 1 of 6 places it took a host atom's site. Its record has doubts on 1 of 6 places.", "r²SCAN": 1.14, "PBEsol": 1.15, "RPBE": 1.07}, {"member": "amorphous Ru₇₀Ta₃₀", "note": "Its record has doubts on 1 of 6 places.", "r²SCAN": 1.22, "PBEsol": 1.3}, {"member": "amorphous Ru₇₂B₂₈", "r²SCAN": 1.25, "PBEsol": 1.35, "RPBE": 1.16}, {"member": "amorphous Ru₈₀P₂₀", "r²SCAN": 1.13, "PBEsol": 1.23, "RPBE": 1.06}, {"member": "amorphous TaB₂", "note": "In 1 of 6 places it took a host atom's site. Its record has doubts on 1 of 6 places.", "r²SCAN": 1.46, "PBEsol": 1.56, "RPBE": 1.4}, {"member": "amorphous TaC", "note": "Its record has doubts on 2 of 6 places.", "r²SCAN": 0.9, "PBEsol": 0.93, "RPBE": 0.87}, {"member": "amorphous TaN", "r²SCAN": 1.26, "PBEsol": 1.24, "RPBE": 1.23}, {"member": "amorphous Ta₂N", "note": "Its record has doubts on 1 of 6 places.", "r²SCAN": 1.1, "PBEsol": 1.07, "RPBE": 0.97}, {"member": "amorphous Ta₃₆Si₁₄N₅₀", "note": "Its record has doubts on 3 of 6 places.", "r²SCAN": 0.92, "PBEsol": 0.75, "RPBE": 0.83}, {"member": "amorphous Ta₃₉Al₁₄N₄₇", "r²SCAN": 1.14, "PBEsol": 1.07, "RPBE": 1.03}, {"member": "amorphous Ta₄N", "r²SCAN": 1.98, "PBEsol": 1.89, "RPBE": 1.8}, {"member": "amorphous Ta₄N₅", "note": "Its record has doubts on 2 of 6 places.", "r²SCAN": 1.06, "PBEsol": 1.05, "RPBE": 1.03}, {"member": "amorphous Ta₄₀W₃₅Si₂₅", "note": "Its record has doubts on 2 of 6 places.", "r²SCAN": 1.49, "PBEsol": 1.43, "RPBE": 1.36}, {"member": "amorphous Ta₅₀C₂₅N₂₅", "note": "Its record has doubts on 2 of 6 places.", "r²SCAN": 1.3, "PBEsol": 1.35, "RPBE": 1.19}, {"member": "amorphous Ta₅₀N₃₂O₁₈", "r²SCAN": 1.08, "PBEsol": 1.06, "RPBE": 1.09}, {"member": "amorphous Ta₅₀Si₂₀N₃₀", "r²SCAN": 0.98, "PBEsol": 0.93, "RPBE": 0.87}, {"member": "amorphous Ta₇₅Si₂₅", "r²SCAN": 1.18, "PBEsol": 1.12, "RPBE": 1.12}, {"member": "amorphous TiB₂", "note": "In 1 of 6 places it took a host atom's site. Its record has doubts on 3 of 6 places.", "r²SCAN": 0.85, "PBEsol": 0.81, "RPBE": 0.78}, {"member": "amorphous TiN", "r²SCAN": 1.2, "PBEsol": 1.12, "RPBE": 1.06}, {"member": "amorphous TiSi", "note": "Its record has doubts on 1 of 6 places.", "r²SCAN": 0.99, "PBEsol": 0.97, "RPBE": 0.92}, {"member": "amorphous Ti₃₅Al₁₅N₅₀", "note": "Its record has doubts on 2 of 6 places.", "r²SCAN": 0.83, "PBEsol": 0.78, "RPBE": 0.78}, {"member": "amorphous Ti₃₅Si₂₂N₄₃"}, {"member": "amorphous Ti₃₇Al₂₇C₃₆", "note": "Its record has doubts on 3 of 6 places.", "r²SCAN": 0.96, "PBEsol": 0.95, "RPBE": 0.89}, {"member": "amorphous Ti₃₈B₂₅N₃₇", "note": "Its record has doubts on 1 of 6 places.", "PBEsol": 1.11, "RPBE": 1.07}, {"member": "amorphous Ti₄₂C₁₇N₄₁", "note": "Its record has doubts on 3 of 6 places.", "r²SCAN": 0.64, "PBEsol": 0.63, "RPBE": 0.6}, {"member": "amorphous Ti₄₂Si₈N₅₀", "r²SCAN": 0.98, "PBEsol": 0.88, "RPBE": 0.93}, {"member": "amorphous Ti₄₇N₃₃O₂₀", "note": "Its record has doubts on 1 of 6 places.", "r²SCAN": 0.98, "PBEsol": 0.92, "RPBE": 0.84}, {"member": "amorphous Ti₆₀Ni₄₀"}, {"member": "amorphous VN"}, {"member": "amorphous WN", "note": "Its record has doubts on 1 of 6 places.", "PBEsol": 0.82, "RPBE": 0.81}, {"member": "amorphous WSi₂", "note": "In 2 of 6 places it took a host atom's site. Its record has doubts on 1 of 6 places.", "r²SCAN": 0.73, "PBEsol": 0.69, "RPBE": 0.66}, {"member": "amorphous W₂C", "note": "Its record has doubts on 2 of 6 places.", "r²SCAN": 1.48, "PBEsol": 1.54, "RPBE": 1.42}, {"member": "amorphous W₂N", "note": "Its record has doubts on 2 of 6 places.", "PBEsol": 0.92, "RPBE": 0.78}, {"member": "amorphous W₃₆Si₁₄N₅₀", "r²SCAN": 0.77, "PBEsol": 0.73, "RPBE": 0.81}, {"member": "amorphous W₃₉Si₂₃N₃₈", "note": "Its record has doubts on 1 of 6 places.", "r²SCAN": 1.11, "PBEsol": 1.13, "RPBE": 0.99}, {"member": "amorphous W₄N", "note": "Its record has doubts on 1 of 6 places.", "r²SCAN": 1.29, "PBEsol": 1.22, "RPBE": 1.15}, {"member": "amorphous W₅₀Si₂₀N₃₀", "r²SCAN": 0.97, "PBEsol": 0.98, "RPBE": 0.9}, {"member": "amorphous W₆₄B₂₀N₁₆", "note": "Its record has doubts on 1 of 6 places.", "r²SCAN": 0.84, "PBEsol": 0.84, "RPBE": 0.8}, {"member": "amorphous ZrB₂", "r²SCAN": 1.5, "PBEsol": 1.65, "RPBE": 1.45}, {"member": "amorphous Zr₄₁Si₁₁N₄₈", "note": "Its record has doubts on 1 of 6 places.", "r²SCAN": 1.18, "RPBE": 1.07}]}, {"quantity": "the mean energy at that hop's top, against the guest's element, in eV", "methods_and_checks": [{"for": ["amorphous Al₆₀Ti₄₀", "amorphous Co₅₀Ta₅₀", "amorphous Co₅₀Ti₅₀", "amorphous Co₅₀Zr₅₀", "amorphous Co₅₅W₄₅", "amorphous Cu₅₀Ta₅₀", "amorphous Ir₄₅Ta₅₅", "amorphous Ni₅₀Ta₅₀", "amorphous Ni₅₀Zr₅₀", "amorphous Ni₅₅W₄₅", "amorphous Ni₆₀Nb₄₀", "amorphous Ru₅₀Ta₅₀", "amorphous Ru₅₀Ti₅₀", "amorphous Ru₅₀Zr₅₀", "amorphous Ru₇₀Ta₃₀", "amorphous Ti₆₀Ni₄₀"], "about": "Plane-wave PAW DFT, on paths that a learned potential proposed, in cells of 100 to 120 atoms that learned potentials quenched. The other methods are single points on them, and PBEsol's and RPBE's are scaled to their own volumes. This missed its check. In 16 scored cases in glasses of metals alone, the main method's mean barrier was on average 48% from the measured activation energy of diffusion (Hahn et al., 1987; Dörner and Mehrer, 1991; Sharma et al., 1994; Faupel et al., 2003; Rigoni et al., 2024), and too low in all, where our mark was 20%. So these single hops' barriers and rates shouldn't be taken for those of long-range diffusion. Changes between guests in one glass were off by a mean of 0.18 eV, or 65% of their measured size, and 8 of the 8 over 0.3 eV had the right sign. Ag's mean barrier in CuZr was 32% over a doubtful measurement that we had set aside beforehand. No solution energy was checked. Sites differ, so in nitrides and carbides a case's mean solution energy has a standard error of about 0.24 eV (34% of its typical size), and its mean barrier one of 0.23 eV (18%). In other hosts those are 0.16 eV (26%) and 0.18 eV (16%)."}, {"for": ["amorphous Co₂₀Fe₆₀B₂₀", "amorphous Co₆₉W₁₄P₁₇", "amorphous Fe₄₀Ni₄₀B₂₀", "amorphous Ni₈₀P₂₀", "amorphous Pd₈₀Si₂₀", "amorphous Ru₇₂B₂₈", "amorphous Ru₈₀P₂₀"], "about": "Plane-wave PAW DFT, on paths that a learned potential proposed, in cells of 100 to 120 atoms that learned potentials quenched. The other methods are single points on them, and PBEsol's and RPBE's are scaled to their own volumes. This missed its check. In 16 scored cases in Pd–Cu–Si and Fe–Ni–B glasses, the main method's mean barrier was on average 58% from the measured activation energy of diffusion (as tabulated by Faupel et al., Rev. Mod. Phys., 2003), and too low in all, where our mark was 25%. So these single hops' barriers and rates shouldn't be taken for those of long-range diffusion. Changes between guests in one glass were off by a mean of 0.84 eV, or 95% of their measured size, and 29 of the 45 over 0.3 eV had the right sign. No solution energy was checked. Sites differ, so in nitrides and carbides a case's mean solution energy has a standard error of about 0.24 eV (34% of its typical size), and its mean barrier one of 0.23 eV (18%). In other hosts those are 0.16 eV (26%) and 0.18 eV (16%)."}, {"for": ["amorphous Hf₄₁Si₁₁N₄₈", "amorphous MoN", "amorphous Mo₂C", "amorphous Mo₃₆Si₁₈N₄₆", "amorphous NbN", "amorphous Ru₃₇Ta₃₇N₂₆", "amorphous Ru₄₆W₂₈N₂₆", "amorphous TaB₂", "amorphous TaC", "amorphous TaN", "amorphous Ta₂N", "amorphous Ta₃₆Si₁₄N₅₀", "amorphous Ta₃₉Al₁₄N₄₇", "amorphous Ta₄N", "amorphous Ta₄N₅", "amorphous Ta₄₀W₃₅Si₂₅", "amorphous Ta₅₀C₂₅N₂₅", "amorphous Ta₅₀N₃₂O₁₈", "amorphous Ta₅₀Si₂₀N₃₀", "amorphous Ta₇₅Si₂₅", "amorphous TiB₂", "amorphous TiN", "amorphous TiSi", "amorphous Ti₃₅Al₁₅N₅₀", "amorphous Ti₃₅Si₂₂N₄₃", "amorphous Ti₃₇Al₂₇C₃₆", "amorphous Ti₃₈B₂₅N₃₇", "amorphous Ti₄₂C₁₇N₄₁", "amorphous Ti₄₂Si₈N₅₀", "amorphous Ti₄₇N₃₃O₂₀", "amorphous VN", "amorphous WN", "amorphous WSi₂", "amorphous W₂C", "amorphous W₂N", "amorphous W₃₆Si₁₄N₅₀", "amorphous W₃₉Si₂₃N₃₈", "amorphous W₄N", "amorphous W₅₀Si₂₀N₃₀", "amorphous W₆₄B₂₀N₁₆", "amorphous ZrB₂", "amorphous Zr₄₁Si₁₁N₄₈"], "about": "Plane-wave PAW DFT, on paths that a learned potential proposed, in cells of 100 to 120 atoms that learned potentials quenched. The other methods are single points on them, and PBEsol's and RPBE's are scaled to their own volumes. This missed its check. It rests on three loose measurements of Cu's activation energy, with a mark of 25% on average. The last probably includes the energy of solution, and our mean top over the element is 58% under it. We found no value that we could use for amorphous Ta–N, Ta–Si–N, Ti–Si–N, W–N or a carbide. In 32 scored cases in metallic glasses the same barrier was on average 53% off, and too low in all. So these single hops' barriers and rates shouldn't be taken for those of long-range diffusion. No solution energy was checked. Sites differ, so in nitrides and carbides a case's mean solution energy has a standard error of about 0.24 eV (34% of its typical size), and its mean barrier one of 0.23 eV (18%). In other hosts those are 0.16 eV (26%) and 0.18 eV (16%)."}], "members": [{"member": "amorphous Al₆₀Ti₄₀"}, {"member": "amorphous Co₂₀Fe₆₀B₂₀"}, {"member": "amorphous Co₅₀Ta₅₀"}, {"member": "amorphous Co₅₀Ti₅₀"}, {"member": "amorphous Co₅₀Zr₅₀"}, {"member": "amorphous Co₅₅W₄₅"}, {"member": "amorphous Co₆₉W₁₄P₁₇"}, {"member": "amorphous Cu₅₀Ta₅₀", "r²SCAN": 0.57, "PBEsol": 0.56, "RPBE": 0.54}, {"member": "amorphous Fe₄₀Ni₄₀B₂₀"}, {"member": "amorphous Hf₄₁Si₁₁N₄₈", "r²SCAN": 1.12, "PBEsol": 0.87, "RPBE": 1.11}, {"member": "amorphous Ir₄₅Ta₅₅", "r²SCAN": 0.58, "PBEsol": 0.49, "RPBE": 0.48}, {"member": "amorphous MoN", "note": "Its record has doubts on 1 of 6 places.", "r²SCAN": 0.11, "PBEsol": 0.0, "RPBE": 0.29}, {"member": "amorphous Mo₂C", "r²SCAN": 1.23, "PBEsol": 1.18, "RPBE": 1.15}, {"member": "amorphous Mo₃₆Si₁₈N₄₆"}, {"member": "amorphous NbN", "note": "Its record has doubts on 2 of 6 places.", "r²SCAN": 0.99, "PBEsol": 0.88, "RPBE": 0.97}, {"member": "amorphous Ni₅₀Ta₅₀", "note": "In 1 of 6 places it took a host atom's site.", "r²SCAN": 1.14, "PBEsol": 1.13, "RPBE": 1.04}, {"member": "amorphous Ni₅₀Zr₅₀", "note": "Its record has doubts on 1 of 6 places.", "r²SCAN": 0.53, "PBEsol": 0.55, "RPBE": 0.51}, {"member": "amorphous Ni₅₅W₄₅", "note": "In 1 of 6 places it took a host atom's site.", "r²SCAN": 0.79, "PBEsol": 0.77, "RPBE": 0.68}, {"member": "amorphous Ni₆₀Nb₄₀", "note": "In 1 of 6 places it took a host atom's site. Its record has doubts on 1 of 6 places.", "r²SCAN": 0.78, "PBEsol": 0.79, "RPBE": 0.7}, {"member": "amorphous Ni₈₀P₂₀"}, {"member": "amorphous Pd₈₀Si₂₀", "r²SCAN": -0.04, "PBEsol": -0.11, "RPBE": -0.13}, {"member": "amorphous Ru₃₇Ta₃₇N₂₆", "PBEsol": 0.7, "RPBE": 0.84}, {"member": "amorphous Ru₄₆W₂₈N₂₆", "note": "Its record has doubts on 2 of 6 places.", "PBEsol": 0.18, "RPBE": 0.37}, {"member": "amorphous Ru₅₀Ta₅₀", "r²SCAN": 0.72, "PBEsol": 0.71, "RPBE": 0.64}, {"member": "amorphous Ru₅₀Ti₅₀", "note": "5 of 6 places gave a value. In 1 of 6 places it took a host atom's site. Its record has doubts on 1 of 6 places.", "r²SCAN": 0.77, "RPBE": 0.68}, {"member": "amorphous Ru₅₀Zr₅₀", "note": "In 1 of 6 places it took a host atom's site. Its record has doubts on 1 of 6 places.", "r²SCAN": 0.56, "PBEsol": 0.53, "RPBE": 0.5}, {"member": "amorphous Ru₇₀Ta₃₀", "note": "Its record has doubts on 1 of 6 places.", "r²SCAN": 0.68, "PBEsol": 0.78, "RPBE": 0.65}, {"member": "amorphous Ru₇₂B₂₈", "r²SCAN": 0.63, "PBEsol": 0.7, "RPBE": 0.57}, {"member": "amorphous Ru₈₀P₂₀", "r²SCAN": 0.5, "PBEsol": 0.46, "RPBE": 0.42}, {"member": "amorphous TaB₂", "note": "In 1 of 6 places it took a host atom's site. Its record has doubts on 1 of 6 places.", "r²SCAN": 1.23, "PBEsol": 1.07, "RPBE": 1.11}, {"member": "amorphous TaC", "note": "Its record has doubts on 2 of 6 places.", "r²SCAN": 0.41, "PBEsol": 0.14, "RPBE": 0.37}, {"member": "amorphous TaN", "r²SCAN": 0.88, "PBEsol": 0.61, "RPBE": 0.98}, {"member": "amorphous Ta₂N", "note": "Its record has doubts on 1 of 6 places.", "r²SCAN": 0.88, "PBEsol": 0.75, "RPBE": 0.79}, {"member": "amorphous Ta₃₆Si₁₄N₅₀", "note": "Its record has doubts on 3 of 6 places.", "r²SCAN": 0.38, "PBEsol": 0.09, "RPBE": 0.46}, {"member": "amorphous Ta₃₉Al₁₄N₄₇", "r²SCAN": 1.42, "PBEsol": 1.24, "RPBE": 1.36}, {"member": "amorphous Ta₄N", "r²SCAN": 1.22, "PBEsol": 1.12, "RPBE": 1.12}, {"member": "amorphous Ta₄N₅", "note": "Its record has doubts on 2 of 6 places.", "r²SCAN": 0.73, "PBEsol": 0.44, "RPBE": 0.79}, {"member": "amorphous Ta₄₀W₃₅Si₂₅", "note": "Its record has doubts on 2 of 6 places.", "r²SCAN": 1.35, "PBEsol": 1.28, "RPBE": 1.26}, {"member": "amorphous Ta₅₀C₂₅N₂₅", "note": "Its record has doubts on 2 of 6 places.", "r²SCAN": 1.09, "PBEsol": 0.92, "RPBE": 1.02}, {"member": "amorphous Ta₅₀N₃₂O₁₈", "r²SCAN": 0.22, "PBEsol": 0.18, "RPBE": 0.53}, {"member": "amorphous Ta₅₀Si₂₀N₃₀", "r²SCAN": 1.15, "PBEsol": 0.95, "RPBE": 1.08}, {"member": "amorphous Ta₇₅Si₂₅", "r²SCAN": 1.31, "PBEsol": 1.25, "RPBE": 1.24}, {"member": "amorphous TiB₂", "note": "In 1 of 6 places it took a host atom's site. Its record has doubts on 3 of 6 places.", "r²SCAN": 0.84, "PBEsol": 0.61, "RPBE": 0.72}, {"member": "amorphous TiN", "r²SCAN": 0.98, "PBEsol": 0.64, "RPBE": 0.9}, {"member": "amorphous TiSi", "note": "Its record has doubts on 1 of 6 places.", "r²SCAN": 0.97, "PBEsol": 0.99, "RPBE": 0.92}, {"member": "amorphous Ti₃₅Al₁₅N₅₀", "note": "Its record has doubts on 2 of 6 places.", "r²SCAN": 0.85, "PBEsol": 0.54, "RPBE": 0.86}, {"member": "amorphous Ti₃₅Si₂₂N₄₃"}, {"member": "amorphous Ti₃₇Al₂₇C₃₆", "note": "Its record has doubts on 3 of 6 places.", "r²SCAN": 1.04, "PBEsol": 0.93, "RPBE": 0.95}, {"member": "amorphous Ti₃₈B₂₅N₃₇", "note": "Its record has doubts on 1 of 6 places.", "r²SCAN": 0.9, "PBEsol": 0.62}, {"member": "amorphous Ti₄₂C₁₇N₄₁", "note": "Its record has doubts on 3 of 6 places.", "r²SCAN": 0.08, "PBEsol": -0.15, "RPBE": 0.19}, {"member": "amorphous Ti₄₂Si₈N₅₀", "r²SCAN": 0.44, "PBEsol": 0.16, "RPBE": 0.49}, {"member": "amorphous Ti₄₇N₃₃O₂₀", "note": "Its record has doubts on 1 of 6 places.", "r²SCAN": 0.78, "PBEsol": 0.57, "RPBE": 0.84}, {"member": "amorphous Ti₆₀Ni₄₀"}, {"member": "amorphous VN"}, {"member": "amorphous WN", "note": "Its record has doubts on 1 of 6 places.", "r²SCAN": 0.12, "PBEsol": -0.1, "RPBE": 0.24}, {"member": "amorphous WSi₂", "note": "In 2 of 6 places it took a host atom's site. Its record has doubts on 1 of 6 places.", "r²SCAN": 0.73, "PBEsol": 0.58, "RPBE": 0.62}, {"member": "amorphous W₂C", "note": "Its record has doubts on 2 of 6 places.", "r²SCAN": 1.19, "PBEsol": 1.09, "RPBE": 1.11}, {"member": "amorphous W₂N", "note": "Its record has doubts on 2 of 6 places.", "r²SCAN": 0.49, "PBEsol": 0.35, "RPBE": 0.48}, {"member": "amorphous W₃₆Si₁₄N₅₀", "r²SCAN": -0.13, "PBEsol": -0.12, "RPBE": 0.15}, {"member": "amorphous W₃₉Si₂₃N₃₈", "note": "Its record has doubts on 1 of 6 places.", "r²SCAN": 0.3, "PBEsol": 0.19, "RPBE": 0.34}, {"member": "amorphous W₄N", "note": "Its record has doubts on 1 of 6 places.", "r²SCAN": 0.84, "PBEsol": 0.69, "RPBE": 0.77}, {"member": "amorphous W₅₀Si₂₀N₃₀", "r²SCAN": 0.6, "PBEsol": 0.49, "RPBE": 0.58}, {"member": "amorphous W₆₄B₂₀N₁₆", "note": "Its record has doubts on 1 of 6 places.", "r²SCAN": 0.39, "PBEsol": 0.34, "RPBE": 0.39}, {"member": "amorphous ZrB₂", "r²SCAN": 1.23, "PBEsol": 1.18, "RPBE": 1.14}, {"member": "amorphous Zr₄₁Si₁₁N₄₈", "note": "Its record has doubts on 1 of 6 places.", "r²SCAN": 0.97, "PBEsol": 0.69, "RPBE": 0.92}]}]}